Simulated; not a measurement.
{"formula": "Cd4As2Br3", "space_group": "Pa-3", "property": "relaxed structure and ground state", "method": {"name": "PBE", "program": "VASP 6.6.1", "in_general": "The crystal is relaxed with density functional theory in VASP, a plane-wave PAW code, using PBE, a GGA functional, with spin. DFT starts from a learned potential's guess (PET-MAD or PET-OMat) where that lies near the starting structure, and from the starting structure too where the guess goes far. A few collinear magnetic orders are tried wherever a moment survives, and the relaxation keeps the starting symmetry unless such an order lowers it. All this is at 0 K, for perfectly ordered crystals, without zero-point energy, spin–orbit coupling, a Hubbard U or long-range dispersion forces. VASP gives the energies, forces and stresses, and our own optimiser moves the atoms and the cell, with the stress corrected for the finite cutoff."}, "structure": {"cell": {"a": 12.943}, "sites": [["Cd", "8c", 0.2231, 0.2231, 0.2231], ["Cd", "24d", 0.0123, 0.7491, 0.4687], ["As", "8c", 0.1076, 0.1076, 0.1076], ["As", "8c", 0.4455, 0.4455, 0.4455], ["Br", "24d", 0.0708, 0.7295, 0.682]], "relaxed_in": "PBE", "starting_structure": "a measured one from the Crystallography Open Database", "before_relaxation": {"space_group": "Pa-3", "cell": {"a": 12.625}, "sites": [["Cd", "8c", 0.2197, 0.2197, 0.2197], ["Cd", "24d", 0.0124, 0.7491, 0.4737], ["As", "8c", 0.1024, 0.1024, 0.1024], ["As", "8c", 0.4452, 0.4452, 0.4452], ["Br", "24d", 0.0683, 0.738, 0.6875]]}}, "values": {"volume_Å3_per_atom": 30.12, "density_g_per_cm3": 5.14, "formation_energy_eV_per_atom": -0.518, "band_gap_eV": 0.98, "least_direct_gap_eV": 0.98, "magnetic_order": "none"}, "measured": ["Measured at 150 K: a = 12.625 Å (Kars et al., Acta Crystallographica E, 2014; COD 2239407). The relaxed volume is 7.8% larger. In the measured cell, the relaxed fractional coordinates put every atom within 0.14 Å of its measured place."], "notes_on_the_results": {"notes": ["Relaxed Cd₄As₂Br₃: space group Pa-3, 72 atoms in the primitive cell, 30.12 Å³ per atom, 5.14 g/cm³", "Neighbours: Cd1 has 1 As at 2.59 Å and 3 Br at 2.79 Å [CdAsBr₃, with angles of 91 and 125°]. Cd2 has 2 As at 2.60 and 2.62 Å and 2 Br at 2.87 and 2.99 Å [CdAs₂Br₂, with angles of 84 to 140°]. As1 has 4 Cd (1 at 2.59 and 3 at 2.60 Å). As2 has 1 As at 2.44 Å and 3 Cd at 2.62 Å. Br has 3 Cd (1 at 2.79, 1 at 2.87 and 1 at 2.99 Å). The shortest Cd–Cd distance is 3.95 Å.", "Formation energy: −0.518 eV per atom, from hcp Cd (space group P6_3/mmc), grey As (space group R-3m) and solid Br₂ (space group Cmce).", "Magnetism: no moments survive from a start with parallel spins.", "Band gap (PBE): 0.98 eV, direct, at Γ."]}, "run_times": {"this_calculation": ["The learned potential PET-MAD, first guess at the structure, which DFT may not use (72 atoms): 17 s on 4 vCPUs (AMD EPYC).", "VASP, PBE single point, 3 runs (72 atoms): from 17 min (4 k-points, spin-polarised, light settings) to 49 min (16 k-points) on 32 vCPUs, summing to 87 min.", "The learned potential PET-OMat, finite-difference Hessian to precondition DFT's relaxation, 2 runs (72 atoms): 12 to 14 s each on 4 vCPUs.", "VASP, PBE relaxation, 2 runs (72 atoms, 4 k-points): 27 min (4 steps) and 42 min (5 steps) on 32 vCPUs (AMD EPYC).", "VASP, PBE single point with band energies (72 atoms, 3×3×3 k-mesh, bands at 20 k-points): 2.0 h on 32 vCPUs (AMD EPYC).", "Together these used 146 vCPU-hours."]}}